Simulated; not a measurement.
{"formula": "NaTc12Br25", "space_group": "P-1", "property": "refractive index and optical absorption", "method": {"name": "r²SCAN+rVV10 by independent particles, moved to HSE06's gap, without excitons, local fields, phonons or spin–orbit coupling", "program": "dft", "known_error": "In our tests on 54 crystals with direct gaps over 1.2 eV, it missed the refractive index measured below the gap by 3% on average, while Abbe numbers were about a quarter too high, and absorption near the edge was often only half the measured."}, "notes": ["Local fields would lower the index and the absorption most for light polarised perpendicular to its layers. In our tests on four layered semiconductors, that index less the one within the layers was 0.2 to 0.6 too high, so a large birefringence may be half the real one, and a small one many times too small or of the wrong sign.", "The onsets share the error of HSE06's gap. We have no test on such crystals, and in our tests on other compounds of early transition metals HSE06 was usually wider than the measured gap, mostly an edge of absorption, by 0.4 to 1.0 eV.", "Coordinates of k are in the reciprocal axes of the conventional cell.", "The remaining notes are on the crystal's structure and ground state.", "The gap of a halide in r²SCAN+rVV10 is typically 25 to 35% too narrow, by our tests."], "caution": "Some of these results are doubtful; see the notes after them.", "structure": {"cell": {"a": 9.514, "b": 10.536, "c": 11.236, "alpha": 83.9, "beta": 74.32, "gamma": 87}, "sites": [["Na", "1a", 0, 0, 0], ["Tc", "2i", 0.2513, 0.1178, 0.2799], ["Tc", "2i", 0.2654, 0.2984, 0.428], ["Tc", "2i", 0.3257, 0.2524, 0.1206], ["Tc", "2i", 0.3426, 0.4312, 0.266], ["Tc", "2i", 0.4304, 0.7268, 0.8091], ["Tc", "2i", 0.4925, 0.1412, 0.3532], ["Br", "1e", 0.5, 0.5, 0], ["Br", "2i", 0.0311, 0.2179, 0.412], ["Br", "2i", 0.0927, 0.957, 0.2332], ["Br", "2i", 0.1281, 0.4154, 0.6036], ["Br", "2i", 0.1391, 0.4287, 0.1645], ["Br", "2i", 0.1578, 0.7444, 0.8848], ["Br", "2i", 0.23, 0.2066, 0.9405], ["Br", "2i", 0.2685, 0.6525, 0.3149], ["Br", "2i", 0.2901, 0.9744, 0.5916], ["Br", "2i", 0.4056, 0.5261, 0.7206], ["Br", "2i", 0.435, 0.8447, 0.9862], ["Br", "2i", 0.4463, 0.9505, 0.26], ["Br", "2i", 0.4714, 0.2788, 0.524]], "relaxed_in": "r²SCAN+rVV10", "starting_structure": "a measured one from the Crystallography Open Database"}, "values": {"refractive_index_at_long_wavelengths": 2.69, "electronic_permittivity": 7.24, "refractive_index_at_589_nm": 3.02, "refractive_index_at_589_nm_by_polarisation": {"at 48° from c": 2.89, "at 53° from b": 3.02, "at 32° from a": 3.19}, "birefringence_at_long_wavelengths": 0.083, "birefringence_at_589_nm": 0.306, "abbe_number": null, "onset_of_direct_absorption_at_1_per_μm_eV": 1.89, "onset_above_band_gap_eV": 0.14, "onset_of_direct_absorption_at_10_per_μm_eV": 1.98, "direct_absorption_at_589_nm_per_μm": 11, "efficiency_of_an_ideal_solar_cell_0.5_μm_thick_by_direct_absorption_percent": 23.9}, "ground_state": {"method": "r²SCAN+rVV10", "program": "dft", "energy_above_hull_meV_per_atom": 0, "magnetic_order": "none"}, "notes_on_the_results": {"notes": ["Every transition is moved up by 0.56 eV, which makes the least direct gap 1.76 eV, as in HSE06. That is also its band gap, to within 0.02 eV.", "The transition across r²SCAN+rVV10's least direct gap, at the zone-boundary point k = (0, 0.5, 0), is forbidden or nearly so: its Kane energy 2|p|²/m is under 0.01 eV. The first transition at that point whose mean Kane energy is 1 eV or more lies 1.80 eV higher.", "Some polarisation reaches 1 per μm at 1.88 eV, and at 1.99 eV all of them do, a spread of 0.11 eV. The first polarisation lies at 35° from c and the last at 15° from a, 85° apart.", "Up to 9 eV, the mean ε₂, smoothed by 0.1 eV, has peaks of 6.4 at 2.9 eV, 9.5 at 4.0 eV and 4.4 at 6.4 eV.", "Light of 589 nm lies above the direct gap, so the index there is the real part of a complex one, which we haven't tested and which can change fast with the wavelength. The mean index rises by 0.0839 from 656 to 486 nm, for an Abbe number of 24.0, which doesn't count, since the crystal absorbs at or near those wavelengths.", "Sunlight (AM1.5G) offers 21.0 mA/cm² above the band gap of 1.75 eV, of which a film 500 nm thick on a mirror, with no reflection at its front, absorbs 18.0. With only the radiative loss of a perfect absorber with that gap, a film's efficiency would be 23.9%."]}, "run_times": {"this_property": ["HSE06 single point with band energies (38 atoms, 6 k-points, bands at 7 k-points): 56 s on 32 vCPUs (AMD EPYC).", "r²SCAN+rVV10 single point with independent-particle optics (38 atoms, 18 k-points, 432 bands, k·p interpolation between the k-points): 2.1 min on 16 vCPUs (AMD EPYC).", "r²SCAN+rVV10 single point with independent-particle optics (38 atoms, 18 k-points, 1 k-point for the optics, 118 empty bands): 79 s on 16 vCPUs (AMD EPYC).", "Together these used 85 vCPU-minutes."]}}